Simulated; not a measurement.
{"formula": "Ag2Ga2SeS3", "space_group": "C2", "property": "a calculation that gave no result", "of": {"calculation": "a switching path"}, "method": {"name": "a switching path, for the crystal as relaxed in r²SCAN", "program": "The DFT code for the ground state"}, "notes": ["The remaining notes are on the crystal's structure and ground state.", "r²SCAN puts Cu's and Ag's filled d levels too high, so such a compound's gap is typically 0.6 to 1.1 eV too narrow, and can close."], "structure": {"cell": {"a": 11.988, "b": 5.763, "c": 5.877, "beta": 118.54}, "sites": [["Ag", "4c", 0.135, 0, 0.871], ["Ga", "4c", 0.126, 0.4825, 0.3803], ["Se", "2a", 0, 0.7101, 0], ["S", "2b", 0, 0.2732, 0.5], ["S", "4c", 0.249, 0.2322, 0.2919]], "relaxed_in": "r²SCAN", "starting_structure": "a calculated one from the Materials Project"}, "ground_state": {"method": "r²SCAN", "program": "dft", "energy_above_hull_meV_per_atom": 3, "magnetic_order": "none"}, "notes_on_the_results": {"notes": ["The polarisation would be the change from a reference, a non-polar structure halfway to the reversed crystal, and each one that DFT was given couldn't be relaxed, or changed too far as it relaxed. The search found only far references, which take a large shear, or a shift of over 1.2 Å for some atom or 0.56 Å as a root mean square. A real crystal may well not switch by so long a route. Of six far references that were found, DFT was given only the one that a learned potential, PET-OMat, chose after relaxing each itself. No value here is the potential's."]}, "run_times": {"this_calculation": ["The learned potential PET-OMat, screening of polarisation-switching paths (8 atoms, 6 paths): 25 s on 4 vCPUs (AMD EPYC).", "r²SCAN relaxation (8 atoms, 60 k-points, 18 steps): 72 s on 4 vCPUs (AMD EPYC).", "r²SCAN relaxation, 2 runs (8 atoms): 23 s (300 k-points, 4 steps) and 28 s (144 k-points, 8 steps) on 16 vCPUs (AMD EPYC).", "Together these used 20 vCPU-minutes."]}}